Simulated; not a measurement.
{"formula": "Ca2CuO3", "space_group": "Immm", "property": "surface energy and band edges", "of": {"face": "(1 0 1)", "termination": "Ca, with O at 0.60 Å beneath it as cut"}, "method": {"name": "r²SCAN on a slab, with HSE06 for the band edges that are marked so", "program": "dft", "known_error": "Magnets with a gap are untested, and on ten faces of other crystals ionisation energies were on average 0.8 eV too low in r²SCAN and 0.4 eV off in HSE06, and up to 1.7 and 1.1 too low."}, "notes": ["The slab was started in the crystal's magnetic order, and no other was tried at the face.", "The moments are sizes, for each element's outermost atoms, however deep those lie. Each is within a sphere whose radius is about 0.4 of its atom's shortest bond, so a change in that bond at the face changes the value by that alone.", "The cut breaks 25.3 Ca–O (2.44 to 2.49 Å) bonds per nm², for the two new faces together.", "The slab's atoms weren't shaken in DFT, so any distortion that orders the orbitals at the face may have been missed. In our tests with a U on six faces whose ions have a choice of orbitals, shaking lowered two surface energies, by 12 and 23%.", "The slab is bare and stoichiometric. A learned potential (PET-OMat) chose its cut and starting positions, from which r²SCAN relaxed it, with its middle held. A reconstruction may have been missed.", "The remaining notes are on the crystal's structure and ground state.", "r²SCAN can choose the wrong magnetic order, or give one to a crystal that really has none."], "caution": "The crystal's structure or ground state is in some doubt; see the notes after the results.", "structure": {"cell": {"a": 3.248, "b": 3.774, "c": 12.141}, "sites": [["Ca", "4i", 0, 0, 0.3504], ["Cu", "2a", 0, 0, 0], ["O", "2d", 0.5, 0, 0.5], ["O", "4i", 0, 0, 0.1604]], "relaxed_in": "r²SCAN", "starting_structure": "a measured one from the Crystallography Open Database", "slab": {"atoms": 72, "thickness_A": 18.8, "surface_cell": {"a": 6.56, "b": 7.55, "gamma": 73.3}}}, "values": {"surface_energy_J_per_m2": 1.35, "ionisation_energy_eV": 1.98, "electron_affinity_eV": 0.84, "ionisation_energy_hse06_eV": 2.94, "electron_affinity_hse06_eV": -0.36, "gap_at_face_eV": 1.14, "tensile_surface_stress_averaged_over_directions_N_per_m": -0.8, "outer_atoms_move_out_from_slab_middle_A": {"Ca": -0.25}, "moment_within_spheres_of_topmost_atoms_μB": {"Cu": 0.51}, "their_moment_within_spheres_in_the_crystal_μB": {"Cu": 0.48}}, "ground_state": {"method": "r²SCAN", "program": "dft", "energy_above_hull_meV_per_atom": 0, "magnetic_order": "antiferromagnetic"}, "notes_on_the_results": {"notes": ["The remaining notes are on the crystal's structure and ground state.", "Without a U, the gap in r²SCAN of a compound with moments on an open d shell can be several times too narrow."]}, "run_times": {"this_property": ["The learned potential PET-OMat, first guess at the structure, which DFT may not use (12 atoms): 10 s on 4 vCPUs (Intel Xeon).", "The learned potential PET-OMat, screening and relaxations of candidate slabs, 3 runs (at most 96 atoms): from 31 s (1 face) to 3.9 min (12 faces) on 16 vCPUs, summing to 5.1 min.", "r²SCAN relaxation in a fixed cell, 8 runs (spin-polarised, cell with vacuum): from 73 s (36 atoms, 16 k-points, 2 steps) to 52 min (120 atoms, 12 k-points, 4 steps) on 16 vCPUs, summing to 1.9 h.", "r²SCAN single point, 14 runs (spin-polarised): from 7 s (12 atoms, 252 k-points) to 52 min (120 atoms, 15 k-points, cell with vacuum) on 16 vCPUs, summing to 1.7 h.", "r²SCAN single point, 4 runs (spin-polarised): from 22 s (12 atoms, 100 k-points) to 41 s (24 atoms, 9 k-points, cell with vacuum) on 4 vCPUs, summing to 2.0 min.", "r²SCAN single point with band energies, 4 runs (spin-polarised, cell with vacuum): from 62 s (36 atoms, 25 k-points, bands at 38 k-points) to 51 min (120 atoms, 15 k-points, bands at 17 k-points) on 16 vCPUs (AMD EPYC), summing to 81 min.", "r²SCAN single point with band energies (12 atoms, 60 k-points, bands at 1 k-point, spin-polarised): 18 s on 4 vCPUs (Intel Xeon).", "HSE06 single point with band energies (12 atoms, 60 k-points, bands at 4 k-points, spin-polarised): 80 s on 16 vCPUs (AMD EPYC).", "HSE06 single point, 3 runs (spin-polarised, cell with vacuum): from 18 min (24 atoms, 9 k-points) to 64 min (36 atoms, 16 k-points) on 16 vCPUs (AMD EPYC), summing to 1.7 h.", "HSE06 single point (72 atoms, 6 k-points, spin-polarised, cell with vacuum): 1.8 h on 32 vCPUs (AMD EPYC).", "Together these used 164 vCPU-hours.", "These runs were for 4 cuts of its faces together."]}}